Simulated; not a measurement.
{"formula": "NiNTe", "space_group": "P2_1/c", "property": "optical response and colour of a metal", "method": {"name": "r²SCAN+rVV10", "program": "dft", "known_error": "In our tests on 21 metals, its reflectance near 633 nm missed the measured one by 4 percentage points in the median, but by 19 to 28 in copper, TiN and AuAl₂, and in an earlier test by 38 in VN."}, "notes": ["The spectrum is that of independent particles, without local fields or spin–orbit coupling. The free electrons' damping isn't calculated, but taken as 0.1 eV. The transitions between bands are smeared by 0.1 eV, and their lifetimes, which would smooth peaks and dips, are left out.", "A reflectance is a flat surface's at normal incidence, and the colour is that of its mirror reflection in daylight. They and ε are means over polarisations. The film is free-standing and has that mean ε, and the sunlight is AM1.5G. The sphere is far smaller than the wavelength, and a value for a range is a mean over photon energy. The dip is the lowest clear local minimum from 390 to 750 nm, and its place is only rough.", "Local fields would change ε most for light polarised perpendicular to its layers.", "The lowest plasmon is taken as the first energy at which ε₁ rises through zero with an ε₂ under 2, or under 5 if that zero is sharp. The strongest peak of energy loss can lie far higher."], "caution": "The crystal's structure or ground state is in some doubt; see the notes after the results.", "structure": {"cell": {"a": 8.329, "b": 6.236, "c": 5.189, "beta": 103.16}, "sites": [["Ni", "4e", 0.0025, 0.2059, 0.0001], ["N", "4e", 0.4977, 0.0723, 0.0591], ["Te", "4e", 0.168, 0.5022, 0.8724]], "relaxed_in": "r²SCAN+rVV10", "starting_structure": "a calculated one from the Alexandria database"}, "values": {"unscreened_plasma_energy_of_free_electrons_eV": 2.6, "least_unscreened_plasma_energy_over_polarisations_eV": 0.36, "polarisation_of_plasmon_and_onset": "in the direction in which the crystal conducts best", "lowest_plasmon_eV": 3.37, "interband_onset_eV": null, "width_of_clear_window_above_plasmon_eV": 0.0, "reflectance_percent": {"450 nm": 40, "550 nm": 33, "633 nm": 38, "650 nm": 38}, "permittivity_at_633_nm": {"ε1": 1.8, "ε2": 7.2}, "dip_in_reflectance": {"wavelength_nm": 560, "reflectance_percent": 32}, "interband_ε2": {"0.5 eV": 6.9, "0.75 eV": 10, "1 eV": 8.9, "1.25 eV": 7.9, "1.5 eV": 10, "2 eV": 7.0, "3 eV": 3.0, "5 eV": 5.3}, "colour_CIELAB": {"L*": 65, "a*": 3, "b*": -4, "C*": 5}, "sunlight_absorbed_by_an_opaque_piece_percent": 62, "daylight_through_a_10_nm_film_percent": 52, "width_of_hyperbolic_range_eV": 0.3, "absorption_of_a_small_sphere_in_water_um2_per_um3": {"400 to 700 nm": 29, "700 to 1350 nm": 7.1}, "mean_interband_ε2_from_800_to_2500_nm": 8.9}, "ground_state": {"method": "r²SCAN+rVV10", "program": "dft", "energy_above_hull_meV_per_atom": 102, "magnetic_order": "none"}, "notes_on_the_results": {"notes": ["The free electrons' plasma energy is 2.60 eV (3.3 along b, 3.0 along c and 0.4 perpendicular to the bc plane). The plasmon is given for light polarised in the direction in which the crystal conducts best. With the transitions between bands, the lowest plasmon lies at 3.37 eV, where that polarisation's ε₁ rises through zero and ε₂, with the free electrons' part, is 1.8.", "Up to 8 eV, the mean ε₂ of the transitions between bands has local peaks of 10 at 0.8 eV and 9.8 at 5.4 eV. For light polarised in the direction in which the crystal conducts best, the ε₂ of the transitions between bands is already over 1 at 0.3 eV, the lowest energy that is looked at, so no onset is given. It is over 1 at the plasmon, so no clear window, in which it would stay under 1, opens there.", "At 633 nm, by axis, ε is −2.1 + 8.4i nearly perpendicular to the ab plane, −0.38 + 9.6i along b and 7.8 + 3.7i at 3° from a. Depending on the polarisation, the reflectance runs from 25 to 45%, a contrast of 20 points.", "Between 0.5 and 5 eV, a small sphere of it in water absorbs with its most prominent peak at 2.80 eV, where its cross-section for each volume is 52 μm² per μm³ and ε is −2.3 + 3.4i for the polarisation that absorbs most. The sphere's plasmon needs ε₁ near −3.5 and a small ε₂.", "From 0.3 eV, the lowest energy that is looked at, to 0.60 eV the crystal is hyperbolic: ε₁ is negative for one polarisation and positive for another, and in both larger in size than ε₂. The loss matters least at 0.40 eV, where ε is −45 + 21i along c and 6.0 + 1.2i perpendicular to the bc plane. Its upper end is set by the negative ε₁, and just beyond it ε is −10 + 11i at 4° from c.", "The remaining notes are on the crystal's structure and ground state.", "Started from a learned potential's guess instead, DFT relaxes the crystal into another form, with space group C2/m and 22.02 Å³ per atom, which is 24 meV per atom lower, and which the energy above the hull doesn't count."]}, "run_times": {"this_property": ["r²SCAN+rVV10 single point with independent-particle optics (12 atoms, 240 k-points, 120-point k-mesh for the optics, 174 bands, k·p interpolation between the k-points): 52 s on 16 vCPUs (AMD EPYC)."]}}